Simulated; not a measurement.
{"formula": "Pd8AgSb2", "space_group": "Immm", "property": "optical response and colour of a metal", "method": {"name": "r²SCAN", "program": "dft", "known_error": "In our tests on 21 metals, its reflectance near 633 nm missed the measured one by 4 percentage points in the median, but by 19 to 28 in copper, TiN and AuAl₂, and in an earlier test by 38 in VN."}, "notes": ["The spectrum is that of independent particles, without local fields or spin–orbit coupling. The free electrons' damping isn't calculated, but taken as 0.1 eV. The transitions between bands are smeared by 0.1 eV, and their lifetimes, which would smooth peaks and dips, are left out.", "A reflectance is a flat surface's at normal incidence, and the colour is that of its mirror reflection in daylight. They and ε are means over polarisations. The film is free-standing and has that mean ε, and the sunlight is AM1.5G. The sphere is far smaller than the wavelength, and a value for a range is a mean over photon energy.", "The lowest plasmon is taken as the first energy at which ε₁ rises through zero with an ε₂ under 2, or under 5 if that zero is sharp."], "structure": {"cell": {"a": 4.168, "b": 7.326, "c": 11.969}, "sites": [["Pd", "4g", 0, 0.294, 0], ["Pd", "4i", 0, 0, 0.1506], ["Pd", "8l", 0, 0.2286, 0.3391], ["Ag", "2b", 0, 0.5, 0.5], ["Sb", "4j", 0.5, 0, 0.315]], "relaxed_in": "r²SCAN", "starting_structure": "a calculated one from the Alexandria database"}, "values": {"unscreened_plasma_energy_of_free_electrons_eV": 4.7, "least_unscreened_plasma_energy_over_polarisations_eV": 4.12, "polarisation_of_plasmon_and_onset": "along b", "lowest_plasmon_eV": null, "interband_onset_eV": null, "reflectance_percent": {"450 nm": 55, "550 nm": 61, "633 nm": 63, "650 nm": 64}, "permittivity_at_633_nm": {"ε1": -8.7, "ε2": 19}, "interband_ε2": {"0.5 eV": 60, "0.75 eV": 51, "1 eV": 49, "1.25 eV": 33, "1.5 eV": 25, "2 eV": 18, "3 eV": 9.6, "5 eV": 5.3}, "plasmonic_quality_−ε1/ε2_at_633_nm": 0.47, "colour_CIELAB": {"L*": 82, "a*": 0, "b*": 5, "C*": 5}, "sunlight_absorbed_by_an_opaque_piece_percent": 35, "daylight_through_a_10_nm_film_percent": 27, "width_of_hyperbolic_range_eV": 0.0, "absorption_of_a_small_sphere_in_water_um2_per_um3": {"400 to 700 nm": 20, "700 to 1350 nm": 4.5}, "mean_interband_ε2_from_800_to_2500_nm": 43}, "ground_state": {"method": "r²SCAN", "program": "dft", "energy_above_hull_meV_per_atom": 11, "magnetic_order": "none"}, "notes_on_the_results": {"notes": ["The free electrons' plasma energy is 4.70 eV (4.7 along a, 5.2 along b and 4.1 along c). The plasmon is given for light polarised along b, where the crystal conducts best. That polarisation's ε₁ first rises through zero at 5.14 eV, but with an ε₂ of 5.2 that is too damped to count as a plasmon. That polarisation has no plasmon up to 24 eV.", "For light polarised along b, the ε₂ of the transitions between bands is already over 1 at 0.3 eV, the lowest energy that is looked at, so no onset is given.", "At 633 nm, depending on the polarisation, it reflects 65% along a, 62% along b and 63% along c, a contrast of 4 points by the unrounded values.", "The absorption of a small sphere of it in water has no strong, clear peak between 0.5 and 5 eV, but rises to 71 μm² per μm³ by 5 eV. The sphere's plasmon needs ε₁ near −3.5 and a small ε₂.", "From 5.73 eV to 7.90 eV, ε₁ is negative for one polarisation and positive for another, and that is the widest of several such stretches. But to count as hyperbolic it has to be larger in size than ε₂ in both, and no such range is 0.05 eV wide. Within that stretch it comes nearest at 7.04 eV, where ε is 0.51 + 4.2i along a, −0.36 + 4.2i along b and 0.09 + 4.1i along c."]}, "run_times": {"this_property": ["r²SCAN single point with independent-particle optics (11 atoms, 324 k-points, 162-point k-mesh for the optics, 193 bands, k·p interpolation between the k-points): 2.5 min on 4 vCPUs (AMD EPYC)."]}}